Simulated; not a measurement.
{"formula": "Hf3Pd4Bi2Sb2", "space_group": "I-42m", "property": "large polarons", "method": {"name": "r²SCAN, by Fröhlich's model and Feynman's solution of it, from the band masses, the Born charges and the vibrations at Γ", "program": "dft", "known_error": "In our tests on six simple semiconductors and halides, the electrons' coupling lay within 20% of the value that follows from measurements in five (listed by Devreese, arXiv:cond-mat/0004497) and was half of it in CuCl (whose measured phonon we took from memory), and holes, edges of d or f bands and compounds of Pb, Bi or Po weren't tested."}, "notes": ["Spin–orbit coupling is left out. Where an edge is made of the levels of Hf or Bi or Sb, other than s levels, it can change that carrier's mass severalfold, and the other values change with the mass.", "Masses are in electron masses, at the polar phonons' energy from each band edge, and α is the Fröhlich coupling. The model leaves out short-range forces, which can trap a carrier whatever its α.", "Here k is in the reciprocal vectors of the cell that is given.", "The remaining notes are on the crystal's structure and ground state.", "Without spin–orbit coupling, the gap in r²SCAN of a compound of Pb, Bi or Po can be far wider than the real one, as it is in PbTe and Bi₂Te₃."], "caution": "Some of these results are doubtful; see the notes after them.", "structure": {"cell": {"a": 6.366, "c": 12.676}, "sites": [["Hf", "2a", 0, 0, 0], ["Hf", "4d", 0, 0.5, 0.25], ["Pd", "8i", 0.2375, 0.2375, 0.1334], ["Bi", "4c", 0, 0.5, 0], ["Sb", "4e", 0, 0, 0.2608]], "relaxed_in": "r²SCAN", "starting_structure": "a calculated one from the Open Quantum Materials Database"}, "values": {"electron_frohlich_coupling": 0.094, "electron_polaron_binding_meV": 2.1, "electron_polaron_mass_m_e": 0.24, "hole_frohlich_coupling": 0.143, "hole_polaron_binding_meV": 3.2, "hole_polaron_mass_m_e": 0.51, "mean_longitudinal_polar_phonon_meV": 22}, "ground_state": {"method": "r²SCAN", "program": "dft", "energy_above_hull_meV_per_atom": 0, "magnetic_order": "none"}, "notes_on_the_results": {"notes": ["ε∞ is 18.73 and ε₀ is 21.8, and 1/ε∞ − 1/ε₀, as a mean over directions, is 0.00743. The longitudinal polar modes that screen most lie between 15 and 24 meV.", "Electrons, at the zone-boundary point k = (0, 0, 1): the conductivity mass is 0.23, and α uses ⟨√m⟩² = 0.26. Summed over the polar modes, α is 0.09, and with a mean phonon of 22 meV the length √(ħ/2mω) is 25.6 Å. The polaron is bound by 2.1 meV, and its mass is 0.24. With the band's anisotropy, the coupling is taken to add to the polaron's mass as α = 0.11 would in a round band. By direction and band, the masses run from about 0.17 to 0.84 or more, so one mass stands for them only roughly.", "Holes, at the zone-boundary point k = (0.5, 0.5, 0): the conductivity mass is 0.49, and α uses ⟨√m⟩² = 0.61. Summed over the polar modes, α is 0.14, and with a mean phonon of 22 meV the length √(ħ/2mω) is 16.7 Å. The polaron is bound by 3.2 meV, and its mass is 0.51. With the band's anisotropy, the coupling is taken to add to the polaron's mass as α = 0.19 would in a round band. By direction and band, the masses run from about 0.29 to 4.4 or more, so one mass stands for them only roughly. Another valley at Γ, 0.06 eV further from the gap, is left out.", "With so narrow a calculated gap, ε∞ and a light band's mass can be far off, and the polarons' values with them."]}, "run_times": {"this_property": ["r²SCAN DFPT Γ-point phonons, permittivity and Born charges with their ground state (11 atoms, 5×5×5 k-mesh, further k-points of its own for the field's response): 3.5 min on 16 vCPUs (Intel Xeon).", "r²SCAN single point with band energies, 5 runs (11 atoms, 5×5×5 k-mesh): from 27 s (bands at 1 k-point) to 75 s (bands at 49 k-points) on 4 vCPUs (Intel Xeon), summing to 4.2 min.", "Together these used 73 vCPU-minutes."]}}